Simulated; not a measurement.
{"formula": "Sr3Pd2", "space_group": "R-3", "property": "electric field gradients and quadrupole couplings", "method": {"name": "r²SCAN", "program": "our DFT code", "known_error": "In our tests on 74 crystals, 83 quadrupole couplings of various elements lay typically 10% from the measured ones, and within 25% four times in five, though small ones can be far off."}, "notes": ["The gradients are for atoms at rest. Vzz is the tensor's principal value of largest size. A coupling is the size of eQVzz/h, for the isotope's tabulated quadrupole moment Q (Stone, IAEA, INDC(NDS)-0833, 2021). A site's number counts its element's sites in the structure's order.", "The gradient at Pd is what is left of large parts that cancel. In our repeats of gradients over 0.3 × 10²¹ V/m² that passed our other checks, our DFT code's and VASP's sizes differed by over a quarter at 3 of 36 sites of Pd and 12 of 55 of Pt."], "caution": "Some of these results are doubtful; see the notes after them.", "values": {"sites": {"Sr1": {"Vzz_1e21_V_per_m2": 1.9, "asymmetry": 0.0, "isotope": "87Sr", "quadrupole_coupling_size_MHz": 14.0, "highest_NQR_line_MHz": 2.34}, "Sr2": {"Vzz_1e21_V_per_m2": 4.39, "asymmetry": 0.0, "isotope": "87Sr", "quadrupole_coupling_size_MHz": 32.4, "highest_NQR_line_MHz": 5.4}, "Sr3": {"Vzz_1e21_V_per_m2": -2.2, "asymmetry": 0.58, "isotope": "87Sr", "quadrupole_coupling_size_MHz": 16.2, "highest_NQR_line_MHz": 2.62}, "Pd": {"Vzz_1e21_V_per_m2": -6.88, "asymmetry": 0.2, "Vzz_axis": "towards a neighbouring Pd", "isotope": "105Pd", "quadrupole_coupling_size_MHz": 110, "highest_NQR_line_MHz": 32.7}}}, "structure": {"cell": {"a": 9.506, "c": 17.864}, "sites": [["Sr", "3a", 0, 0, 0], ["Sr", "6c", 0, 0, 0.2041], ["Sr", "18f", 0.0182, 0.2663, 0.5931], ["Pd", "18f", 0.0226, 0.6024, 0.5637]], "relaxed_in": "r²SCAN", "starting_structure": "a calculated one, made by putting other elements into a structure from the Materials Project or the Crystallography Open Database and relaxing it with the learned potential PET-OMat"}, "ground_state": {"method": "r²SCAN", "program": "our DFT code", "energy_above_hull_meV_per_atom": 0, "magnetic_order": "none"}, "notes_on_the_results": {"notes": ["By Löwdin's projections, Pd's d orbitals hold 9.48 electrons, and dxy + dx²−y² − (dxz + dyz)/2 − dz² is +0.01, with z along the axis of Vzz. These counts move charge from anions to cations, so they compare only between sites with like neighbours, and to about 0.03 electron. A positive imbalance makes Vzz more positive, but uneven p orbitals, which aren't counted, often outweigh it.", "At Sr1, Sr2 and Sr3, a coarser mesh of k-points may change the gradient by up to a quarter, or by 0.04 × 10²¹ V/m² where it is small."]}, "run_times": {"this_property": ["Our DFT code, r²SCAN single point with electric field gradients, 2 runs (15 atoms): 14 s (6×6×6 k-mesh) and 28 s (500 k-points) on 16 vCPUs (AMD EPYC).", "Our DFT code, r²SCAN single point (15 atoms, 6×6×6 k-mesh): 22 s on 16 vCPUs (AMD EPYC).", "Together these used 17 vCPU-minutes."]}}